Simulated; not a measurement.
{"material": "amorphous Al₁O₁.₂₉N₀.₁₄ on InP", "family": "amorphous insulators on silicon, germanium and other cubic channels", "design": {"channel": "InP", "host": "Al", "guest": null, "share": 0.1, "nitrogen": 0.1}, "what": "one periodic stack of amorphous Al₁O₁.₂₉N₀.₁₄ and InP(001), with two interfaces", "formula": "Al72In48N12O102P40", "method": "A stack is periodic, with two abrupt interfaces on InP(001), and has no native oxide, interlayer, hydrogen or fixed charge. Both of the channel's faces end in In. The insulator has just enough extra anions to take the electrons of the faces' cut bonds. The insulator was melted and quenched between the faces by the learned potential PET-MAD, with every mass set to 25 u, under restraints that keep the channel whole, its back bonds free of anions, the anions apart and the film unpolarised. Then r²SCAN relaxed it for up to about eight steps at one k-point, with the channel's inner planes held, and lined up the two sides by the potentials at their atoms. The insulator's edges are medians over 6 cells of the glass alone, which PET-MAD quenched and r²SCAN relaxed. They are from PBE0 with 1/ε∞ of exact exchange, in one snapshot of PET-MAD's zero-point and 300 K vibrations. The channel's edges are HSE06's at r²SCAN's lattice, with the valence edge raised as spin–orbit coupling raises r²SCAN's. The code is our DFT code, but for the channel's lattice and spin–orbit shift and the glass's ε∞, which are VASP's.", "check_against_measurements": {"summary": "This method failed its check, against internal photoemission from one group on 12 channels and photoemission from seven groups on silicon. Between channels, a change in the insulator's conduction edge over the channel's valence edge was 0.68 eV off (root mean square), where 0.5 was allowed and predicting no change gives 0.70. A change of insulator was 0.69 eV off for electrons, against 0.64, and 0.87 for holes, against 0.92. Without silica, both were about twice as far off as predicting no change. Against internal photoemission, the conduction edges of insulators other than silica lay 0.5 eV too low on silicon, on average, and 0.5 eV too high on germanium. Barriers for holes were 0.7 eV too high on average, and Al₂O₃'s and HfO₂'s on silicon 0.9 to 2.3 eV too high. Nine of the alloy channels weren't compared, SiGe among them. The channel's gap, which the barrier for electrons subtracts, is unchecked, as are the density, the permittivity and the bonds.", "properties": {}}, "caveats": ["The potential feels no long-range field, and it sets where the ions near the interface end up, and so the interface's dipole. Melting eight pairs again in r²SCAN moved their mean barriers by up to 0.7 eV, and the standard errors leave that out.", "A stack has a gap if r²SCAN gives it over 0.3 eV at its one k-point. The others are averaged in, and the mean is unsound if they are the majority.", "By our own rule, a cell is partly crystallised if its cations' strongest Bragg peak is over half a perfect crystal's. Glassy ones have 0.15 to 0.4 of it, and some lie between.", "The hybrid's gaps of these glasses can miss those of real films by about 2 eV either way. Silica's is 9.9 eV against a measured 8.9 (Afanas'ev and Stesmans, 2000)."], "against_photoemission": "This very pair wasn't compared. In the check's Al₂O₃ on InP, the insulator's conduction edge over the channel's valence edge is within 0.1 eV of one group's measured value, and the barrier for holes is 1.08 eV above what follows from that group's gap of the insulator. Nitrogen moves the valence edge, and this design may miss by another amount.", "this_stack": {"electron_barrier_ev": 3.045, "hole_barrier_ev": 2.105, "r2scan_gap_at_one_k_point_ev": 1.249}, "mean_of_all_stacks": {"electron_barrier_ev": 2.608, "hole_barrier_ev": 2.542, "percent_with_a_gap": 90.0}, "partly_crystallised": false, "strongest_bragg_peak_of_the_cations": 0.167, "mean_atom_of_the_channel_faces": {"bonds_to_insulator_anions": 2.188, "bonds_to_insulator_cations": 0.688, "bonds_along_the_face": 0.0, "share_with_under_four_bonds": 0.0}, "largest_force_left_ev_angstrom": 0.084, "quench_ps": 14.1, "structure_from_learned_potential": {"lattice_angstrom": [[11.81, 0.0, 0.0], [0.0, 11.81, 0.0], [0.0, 0.0, 32.15]], "sites_fractional": [["In", 0.0073, 0.9689, 0.4488], ["In", 0.2549, 0.2855, 0.4512], ["In", 0.9896, 0.5137, 0.4633], ["In", 0.286, 0.8046, 0.4671], ["In", 0.5114, 0.045, 0.4593], ["In", 0.7719, 0.1751, 0.4714], ["In", 0.5048, 0.4957, 0.4472], ["In", 0.7481, 0.7623, 0.466], ["P", 0.1117, 0.3963, 0.4102], ["P", 0.3721, 0.1443, 0.4123], ["P", 0.1456, 0.861, 0.4095], ["P", 0.379, 0.6479, 0.416], ["P", 0.6448, 0.3616, 0.4145], ["P", 0.8933, 0.1206, 0.4122], ["P", 0.6312, 0.8957, 0.4157], ["P", 0.8653, 0.631, 0.4165], ["In", 0.0056, 0.2588, 0.3656], ["In", 0.2559, 0.0058, 0.3665], ["In", 0.9977, 0.7439, 0.3674], ["In", 0.2578, 0.5146, 0.3685], ["In", 0.5091, 0.2606, 0.3663], ["In", 0.7531, 0.0028, 0.3662], ["In", 0.5093, 0.7634, 0.3691], ["In", 0.7494, 0.4989, 0.3679], ["P", 0.125, 0.125, 0.3214], ["P", 0.375, 0.375, 0.3214], ["P", 0.125, 0.625, 0.3214], ["P", 0.375, 0.875, 0.3214], ["P", 0.625, 0.125, 0.3214], ["P", 0.875, 0.375, 0.3214], ["P", 0.625, 0.625, 0.3214], ["P", 0.875, 0.875, 0.3214], ["In", 0.0, 0.0, 0.2755], ["In", 0.25, 0.25, 0.2755], ["In", 0.0, 0.5, 0.2755], ["In", 0.25, 0.75, 0.2755], ["In", 0.5, 0.0, 0.2755], ["In", 0.75, 0.25, 0.2755], ["In", 0.5, 0.5, 0.2755], ["In", 0.75, 0.75, 0.2755], ["P", 0.125, 0.375, 0.2296], ["P", 0.375, 0.125, 0.2296], ["P", 0.125, 0.875, 0.2296], ["P", 0.375, 0.625, 0.2296], ["P", 0.625, 0.375, 0.2296], ["P", 0.875, 0.125, 0.2296], ["P", 0.625, 0.875, 0.2296], ["P", 0.875, 0.625, 0.2296], ["In", 0.0, 0.25, 0.1837], ["In", 0.25, 0.0, 0.1837], ["In", 0.0, 0.75, 0.1837], ["In", 0.25, 0.5, 0.1837], ["In", 0.5, 0.25, 0.1837], ["In", 0.75, 0.0, 0.1837], ["In", 0.5, 0.75, 0.1837], ["In", 0.75, 0.5, 0.1837], ["P", 0.125, 0.125, 0.1378], ["P", 0.375, 0.375, 0.1378], ["P", 0.125, 0.625, 0.1378], ["P", 0.375, 0.875, 0.1378], ["P", 0.625, 0.125, 0.1378], ["P", 0.875, 0.375, 0.1378], ["P", 0.625, 0.625, 0.1378], ["P", 0.875, 0.875, 0.1378], ["In", 0.9985, 1.0, 0.0927], ["In", 0.2567, 0.2448, 0.0933], ["In", 0.0013, 0.5003, 0.0923], ["In", 0.2534, 0.7456, 0.0907], ["In", 0.4998, 0.002, 0.0919], ["In", 0.7469, 0.2572, 0.0911], ["In", 0.5022, 0.5009, 0.0908], ["In", 0.7509, 0.7495, 0.0913], ["P", 0.1462, 0.3838, 0.0504], ["P", 0.3816, 0.1275, 0.0442], ["P", 0.1195, 0.8686, 0.0478], ["P", 0.3877, 0.6304, 0.0416], ["P", 0.6248, 0.3798, 0.0401], ["P", 0.8855, 0.1405, 0.0478], ["P", 0.6373, 0.8882, 0.0461], ["P", 0.8654, 0.6136, 0.0453], ["In", 0.0113, 0.2745, 0.0053], ["In", 0.2262, 0.0188, 0.0052], ["In", 0.0023, 0.7295, 0.0033], ["In", 0.3105, 0.4516, 0.004], ["In", 0.5264, 0.2288, 0.9945], ["In", 0.7611, 0.021, 0.001], ["In", 0.4937, 0.7911, 0.9995], ["In", 0.7188, 0.532, 0.9923], ["N", 0.0202, 0.3477, 0.946], ["Al", 0.2574, 0.8619, 0.9378], ["Al", 0.6838, 0.9462, 0.7139], ["O", 0.8324, 0.2349, 0.6369], ["O", 0.5956, 0.7467, 0.825], ["O", 0.302, 0.2545, 0.8087], ["O", 0.3499, 0.7003, 0.6154], ["Al", 0.5933, 0.3094, 0.5302], ["O", 0.1952, 0.4362, 0.8109], ["Al", 0.2578, 0.4064, 0.6066], ["Al", 0.5125, 0.8136, 0.512], ["O", 0.1515, 0.5264, 0.8786], ["O", 0.1372, 0.0542, 0.7601], ["O", 0.6609, 0.0634, 0.6792], ["O", 0.8275, 0.1949, 0.7192], ["Al", 0.1767, 0.5838, 0.9286], ["Al", 0.1915, 0.9827, 0.6299], ["Al", 0.3441, 0.3696, 0.9144], ["O", 0.4093, 0.747, 0.5438], ["N", 0.82, 0.2287, 0.8788], ["O", 0.2362, 0.4008, 0.6608], ["N", 0.7836, 0.6091, 0.5294], ["O", 0.856, 0.4429, 0.6029], ["O", 0.6236, 0.2414, 0.6332], ["O", 0.3368, 0.8773, 0.8902], ["O", 0.4598, 0.078, 0.8937], ["O", 0.2972, 0.9252, 0.5949], ["O", 0.9363, 0.7707, 0.643], ["Al", 0.896, 0.0688, 0.7049], ["O", 0.7502, 0.726, 0.6061], ["O", 0.8171, 0.9885, 0.7426], ["O", 0.4398, 0.3126, 0.6707], ["Al", 0.3775, 0.9926, 0.8584], ["Al", 0.8149, 0.3828, 0.8938], ["O", 0.1479, 0.7187, 0.5869], ["Al", 0.5033, 0.3549, 0.6191], ["O", 0.0711, 0.0156, 0.597], ["Al", 0.0727, 0.5723, 0.7633], ["Al", 0.1194, 0.5935, 0.5579], ["O", 0.4882, 0.278, 0.5681], ["O", 0.1323, 0.867, 0.8208], ["O", 0.0452, 0.1171, 0.9002], ["O", 0.5576, 0.5304, 0.8056], ["O", 0.0655, 0.2658, 0.8408], ["Al", 0.4298, 0.8453, 0.7405], ["O", 0.6226, 0.6661, 0.9685], ["O", 0.7622, 0.6013, 0.6768], ["Al", 0.8292, 0.5417, 0.7213], ["O", 0.1841, 0.3502, 0.5069], ["Al", 0.7629, 0.1259, 0.9179], ["O", 0.4091, 0.3318, 0.9638], ["O", 0.132, 0.155, 0.9783], ["Al", 0.7425, 0.3024, 0.7375], ["O", 0.1689, 0.6772, 0.7685], ["Al", 0.2786, 0.7856, 0.5735], ["Al", 0.9947, 0.8881, 0.8386], ["O", 0.7321, 0.896, 0.8136], ["O", 0.5855, 0.6917, 0.488], ["Al", 0.0662, 0.3477, 0.5412], ["Al", 0.1123, 0.2302, 0.9304], ["Al", 0.2473, 0.7593, 0.8002], ["Al", 0.2487, 0.3562, 0.7653], ["O", 0.9023, 0.8283, 0.9662], ["O", 0.0393, 0.0105, 0.5112], ["O", 0.7225, 0.5681, 0.7594], ["O", 0.962, 0.5908, 0.7287], ["O", 0.7229, 0.3476, 0.5559], ["N", 0.3929, 0.4266, 0.8646], ["Al", 0.5809, 0.0988, 0.8474], ["O", 0.3453, 0.8882, 0.9802], ["O", 0.7022, 0.4093, 0.8598], ["Al", 0.7061, 0.2716, 0.8332], ["O", 0.6266, 0.4458, 0.6286], ["Al", 0.7079, 0.495, 0.8116], ["O", 0.5008, 0.6819, 0.8929], ["O", 0.5497, 0.2448, 0.8352], ["N", 0.3343, 0.8812, 0.7846], ["O", 0.8115, 0.0553, 0.5216], ["Al", 0.8864, 0.7813, 0.915], ["Al", 0.9649, 0.496, 0.9334], ["N", 0.4142, 0.9195, 0.4879], ["Al", 0.2892, 0.2546, 0.6683], ["Al", 0.7395, 0.3425, 0.6144], ["O", 0.531, 0.8532, 0.611], ["Al", 0.9105, 0.9448, 0.5264], ["O", 0.0639, 0.5874, 0.9645], ["O", 0.4631, 0.0438, 0.5564], ["O", 0.1096, 0.8696, 0.6498], ["O", 0.7071, 0.1263, 0.8114], ["O", 0.2771, 0.4844, 0.9426], ["Al", 0.6689, 0.0369, 0.5368], ["Al", 0.7488, 0.1064, 0.636], ["O", 0.5734, 0.9164, 0.7494], ["Al", 0.5725, 0.5962, 0.7542], ["O", 0.9086, 0.7659, 0.8319], ["O", 0.4004, 0.4647, 0.6038], ["O", 0.6341, 0.894, 0.5252], ["O", 0.0308, 0.2147, 0.5531], ["N", 0.2384, 0.0909, 0.668], ["Al", 0.4955, 0.6361, 0.8374], ["Al", 0.8321, 0.4655, 0.5485], ["O", 0.8688, 0.0527, 0.9468], ["O", 0.1473, 0.4565, 0.7379], ["O", 0.5502, 0.6745, 0.6512], ["O", 0.2325, 0.2567, 0.7228], ["Al", 0.6062, 0.7277, 0.6035], ["O", 0.9714, 0.6084, 0.5772], ["O", 0.7217, 0.8306, 0.6867], ["N", 0.1191, 0.4463, 0.5819], ["Al", 0.2783, 0.5173, 0.8455], ["O", 0.2515, 0.7132, 0.926], ["O", 0.9091, 0.8574, 0.5704], ["O", 0.7433, 0.7752, 0.8951], ["Al", 0.0674, 0.4292, 0.8431], ["N", 0.3352, 0.6626, 0.837], ["O", 0.1227, 0.5779, 0.5], ["Al", 0.9965, 0.4853, 0.6177], ["O", 0.8909, 0.8597, 0.4817], ["O", 0.2596, 0.1046, 0.5454], ["Al", 0.9225, 0.6132, 0.849], ["O", 0.5596, 0.6179, 0.5706], ["O", 0.9413, 0.4506, 0.8764], ["Al", 0.1198, 0.4634, 0.6851], ["O", 0.8231, 0.397, 0.7073], ["O", 0.4837, 0.7082, 0.7508], ["Al", 0.3836, 0.1648, 0.5796], ["Al", 0.585, 0.8809, 0.8014], ["Al", 0.8023, 0.0188, 0.7971], ["Al", 0.3794, 0.0293, 0.6803], ["O", 0.2888, 0.5644, 0.5458], ["O", 0.6052, 0.2792, 0.7215], ["Al", 0.4297, 0.3329, 0.8207], ["Al", 0.8591, 0.7062, 0.5687], ["O", 0.9706, 0.8925, 0.8927], ["O", 0.4521, 0.091, 0.6325], ["O", 0.7759, 0.6076, 0.8377], ["Al", 0.081, 0.7249, 0.6378], ["O", 0.7437, 0.3542, 0.7887], ["Al", 0.7509, 0.7588, 0.8379], ["O", 0.5601, 0.8733, 0.9411], ["O", 0.8731, 0.0111, 0.6524], ["O", 0.9429, 0.4135, 0.5156], ["Al", 0.4368, 0.7798, 0.6493], ["Al", 0.5645, 0.0168, 0.9262], ["O", 0.672, 0.0406, 0.8872], ["Al", 0.1053, 0.093, 0.5513], ["Al", 0.6224, 0.5525, 0.6659], ["Al", 0.7991, 0.7388, 0.6591], ["O", 0.2976, 0.2588, 0.6091], ["O", 0.0149, 0.1589, 0.6958], ["N", 0.6424, 0.1194, 0.9618], ["Al", 0.9576, 0.165, 0.8586], ["N", 0.6154, 0.1632, 0.5017], ["O", 0.4492, 0.1208, 0.7128], ["Al", 0.9148, 0.2828, 0.6816], ["O", 0.5057, 0.9821, 0.8283], ["O", 0.4049, 0.3861, 0.7649], ["O", 0.0085, 0.3856, 0.6618], ["Al", 0.2483, 0.4868, 0.5025], ["O", 0.0018, 0.5377, 0.8112], ["N", 0.3947, 0.8783, 0.6871], ["Al", 0.554, 0.1781, 0.6806], ["O", 0.3497, 0.4319, 0.468], ["O", 0.5488, 0.5045, 0.7107], ["O", 0.9322, 0.034, 0.8265], ["O", 0.6752, 0.0439, 0.5924], ["Al", 0.2122, 0.2068, 0.8475], ["O", 0.2372, 0.2603, 0.9], ["O", 0.8129, 0.4646, 0.9418], ["Al", 0.1534, 0.1292, 0.7151], ["Al", 0.4876, 0.3697, 0.72], ["Al", 0.3308, 0.9709, 0.537], ["Al", 0.6157, 0.744, 0.9217], ["Al", 0.2153, 0.9769, 0.7944], ["Al", 0.6321, 0.5855, 0.5245], ["Al", 0.5328, 0.9976, 0.6027], ["Al", 0.4074, 0.6018, 0.5779], ["O", 0.5756, 0.4519, 0.5077], ["Al", 0.3587, 0.7296, 0.8869], ["O", 0.9413, 0.6459, 0.9033], ["O", 0.226, 0.8572, 0.5254], ["O", 0.1378, 0.9397, 0.9489], ["O", 0.0819, 0.5827, 0.6531], ["Al", 0.9695, 0.9176, 0.6224], ["O", 0.2507, 0.0603, 0.8419], ["Al", 0.005, 0.9938, 0.9311]]}, "structure_after_r2scan": {"lattice_angstrom": [[11.81, 0.0, 0.0], [0.0, 11.81, 0.0], [0.0, 0.0, 32.15]], "sites_fractional": [["In", 0.9982, 0.9582, 0.4499], ["In", 0.2478, 0.281, 0.4499], ["In", 0.9765, 0.5011, 0.4661], ["In", 0.2739, 0.7909, 0.4643], ["In", 0.5012, 0.0329, 0.4585], ["In", 0.7698, 0.1604, 0.4772], ["In", 0.4973, 0.4878, 0.4482], ["In", 0.7313, 0.7616, 0.4652], ["P", 0.1036, 0.3938, 0.4105], ["P", 0.368, 0.1412, 0.4118], ["P", 0.1377, 0.8579, 0.4081], ["P", 0.3745, 0.6396, 0.4146], ["P", 0.6418, 0.358, 0.416], ["P", 0.8881, 0.1173, 0.4152], ["P", 0.624, 0.8916, 0.4135], ["P", 0.8576, 0.6256, 0.4185], ["In", 0.0006, 0.2533, 0.3663], ["In", 0.2521, 0.0025, 0.3667], ["In", 0.9909, 0.7372, 0.3681], ["In", 0.2525, 0.5088, 0.3686], ["In", 0.5077, 0.2587, 0.367], ["In", 0.7521, 0.0014, 0.3669], ["In", 0.5039, 0.7576, 0.3685], ["In", 0.7453, 0.4944, 0.3687], ["P", 0.125, 0.125, 0.3214], ["P", 0.375, 0.375, 0.3214], ["P", 0.125, 0.625, 0.3214], ["P", 0.375, 0.875, 0.3214], ["P", 0.625, 0.125, 0.3214], ["P", 0.875, 0.375, 0.3214], ["P", 0.625, 0.625, 0.3214], ["P", 0.875, 0.875, 0.3214], ["In", 0.0, 0.0, 0.2755], ["In", 0.25, 0.25, 0.2755], ["In", 0.0, 0.5, 0.2755], ["In", 0.25, 0.75, 0.2755], ["In", 0.5, 0.0, 0.2755], ["In", 0.75, 0.25, 0.2755], ["In", 0.5, 0.5, 0.2755], ["In", 0.75, 0.75, 0.2755], ["P", 0.125, 0.375, 0.2296], ["P", 0.375, 0.125, 0.2296], ["P", 0.125, 0.875, 0.2296], ["P", 0.375, 0.625, 0.2296], ["P", 0.625, 0.375, 0.2296], ["P", 0.875, 0.125, 0.2296], ["P", 0.625, 0.875, 0.2296], ["P", 0.875, 0.625, 0.2296], ["In", 0.0, 0.25, 0.1837], ["In", 0.25, 0.0, 0.1837], ["In", 0.0, 0.75, 0.1837], ["In", 0.25, 0.5, 0.1837], ["In", 0.5, 0.25, 0.1837], ["In", 0.75, 0.0, 0.1837], ["In", 0.5, 0.75, 0.1837], ["In", 0.75, 0.5, 0.1837], ["P", 0.125, 0.125, 0.1378], ["P", 0.375, 0.375, 0.1378], ["P", 0.125, 0.625, 0.1378], ["P", 0.375, 0.875, 0.1378], ["P", 0.625, 0.125, 0.1378], ["P", 0.875, 0.375, 0.1378], ["P", 0.625, 0.625, 0.1378], ["P", 0.875, 0.875, 0.1378], ["In", 0.999, 0.9975, 0.0925], ["In", 0.2585, 0.2414, 0.0931], ["In", 0.0027, 0.4984, 0.0922], ["In", 0.2548, 0.7423, 0.0908], ["In", 0.5014, 0.9985, 0.0922], ["In", 0.7476, 0.2545, 0.0914], ["In", 0.5031, 0.4983, 0.0907], ["In", 0.7535, 0.7455, 0.0913], ["P", 0.1448, 0.379, 0.0504], ["P", 0.3758, 0.1152, 0.0444], ["P", 0.1141, 0.8574, 0.0483], ["P", 0.383, 0.6207, 0.041], ["P", 0.619, 0.3682, 0.0403], ["P", 0.8808, 0.1338, 0.0477], ["P", 0.6321, 0.8775, 0.0463], ["P", 0.8613, 0.6042, 0.0447], ["In", 0.0115, 0.2649, 0.0061], ["In", 0.221, 0.0025, 0.0048], ["In", 0.0026, 0.7139, 0.0025], ["In", 0.3099, 0.4384, 0.0035], ["In", 0.5196, 0.2138, 0.9951], ["In", 0.7487, 0.0155, 0.003], ["In", 0.489, 0.778, 0.9996], ["In", 0.7147, 0.5151, 0.9925], ["N", 0.014, 0.3265, 0.9453], ["Al", 0.2484, 0.8406, 0.9383], ["Al", 0.6725, 0.9127, 0.7149], ["O", 0.8207, 0.2049, 0.6367], ["O", 0.5859, 0.718, 0.8259], ["O", 0.292, 0.2248, 0.8098], ["O", 0.3432, 0.6694, 0.6156], ["Al", 0.5796, 0.2841, 0.5307], ["O", 0.1841, 0.4061, 0.8121], ["Al", 0.241, 0.3656, 0.6079], ["Al", 0.5065, 0.7986, 0.5089], ["O", 0.1394, 0.5003, 0.8793], ["O", 0.1231, 0.0202, 0.7608], ["O", 0.6469, 0.0282, 0.6794], ["O", 0.8107, 0.1637, 0.7185], ["Al", 0.1665, 0.5603, 0.929], ["Al", 0.176, 0.9505, 0.6315], ["Al", 0.3325, 0.3443, 0.9149], ["O", 0.4138, 0.7771, 0.5497], ["N", 0.8098, 0.2018, 0.8792], ["O", 0.2198, 0.3633, 0.6618], ["N", 0.7706, 0.5783, 0.5316], ["O", 0.8449, 0.4117, 0.6033], ["O", 0.6116, 0.2079, 0.635], ["O", 0.3273, 0.8505, 0.8906], ["O", 0.4456, 0.0523, 0.893], ["O", 0.2806, 0.8921, 0.5978], ["O", 0.9201, 0.7384, 0.642], ["Al", 0.8836, 0.0387, 0.7059], ["O", 0.7318, 0.6975, 0.6064], ["O", 0.8052, 0.9586, 0.7435], ["O", 0.4267, 0.2782, 0.6721], ["Al", 0.367, 0.9628, 0.8574], ["Al", 0.8038, 0.3561, 0.8946], ["O", 0.1373, 0.6923, 0.5898], ["Al", 0.4913, 0.3157, 0.6206], ["O", 0.0581, 0.9868, 0.5978], ["Al", 0.0611, 0.5425, 0.7637], ["Al", 0.1032, 0.5714, 0.5604], ["O", 0.4771, 0.2449, 0.569], ["O", 0.1207, 0.8356, 0.821], ["O", 0.03, 0.0876, 0.9036], ["O", 0.5455, 0.5014, 0.8068], ["O", 0.0554, 0.2358, 0.8426], ["Al", 0.4164, 0.8132, 0.7424], ["O", 0.6185, 0.6492, 0.9696], ["O", 0.7497, 0.5678, 0.6764], ["Al", 0.8164, 0.5113, 0.7217], ["O", 0.1821, 0.3359, 0.5075], ["Al", 0.7506, 0.1009, 0.9181], ["O", 0.4022, 0.3144, 0.9643], ["O", 0.1306, 0.1414, 0.9808], ["Al", 0.7287, 0.2716, 0.7383], ["O", 0.1592, 0.645, 0.7705], ["Al", 0.2706, 0.7529, 0.5743], ["Al", 0.9829, 0.8597, 0.8372], ["O", 0.7225, 0.8679, 0.8144], ["O", 0.5736, 0.6688, 0.488], ["Al", 0.0609, 0.3238, 0.5401], ["Al", 0.1011, 0.2026, 0.9312], ["Al", 0.2363, 0.7293, 0.8018], ["Al", 0.2371, 0.3256, 0.7665], ["O", 0.9131, 0.8143, 0.9623], ["O", 0.0316, 0.9834, 0.5128], ["O", 0.7091, 0.5378, 0.7597], ["O", 0.9494, 0.5598, 0.7293], ["O", 0.7117, 0.3167, 0.5561], ["N", 0.3812, 0.3985, 0.8652], ["Al", 0.5689, 0.0719, 0.8473], ["O", 0.3382, 0.8725, 0.98], ["O", 0.6909, 0.3808, 0.8606], ["Al", 0.6961, 0.2434, 0.834], ["O", 0.6119, 0.4126, 0.6282], ["Al", 0.6957, 0.466, 0.8122], ["O", 0.4914, 0.6572, 0.8941], ["O", 0.5392, 0.2176, 0.8357], ["N", 0.324, 0.8518, 0.7871], ["O", 0.8017, 0.0359, 0.5247], ["Al", 0.88, 0.7554, 0.9132], ["Al", 0.9559, 0.4724, 0.9329], ["N", 0.4062, 0.9013, 0.4838], ["Al", 0.2762, 0.2187, 0.6697], ["Al", 0.7279, 0.3114, 0.6144], ["O", 0.5258, 0.827, 0.6189], ["Al", 0.9, 0.9226, 0.5277], ["O", 0.0537, 0.5652, 0.9648], ["O", 0.4654, 0.0098, 0.5576], ["O", 0.09, 0.8415, 0.6522], ["O", 0.6963, 0.0988, 0.8118], ["O", 0.2684, 0.4624, 0.9425], ["Al", 0.6547, 0.0145, 0.5375], ["Al", 0.7368, 0.0765, 0.6372], ["O", 0.5615, 0.8829, 0.75], ["Al", 0.5588, 0.5638, 0.7548], ["O", 0.8982, 0.7354, 0.8319], ["O", 0.3834, 0.4241, 0.6054], ["O", 0.6352, 0.8724, 0.5185], ["O", 0.0378, 0.1882, 0.5516], ["N", 0.224, 0.059, 0.6696], ["Al", 0.4848, 0.6087, 0.8382], ["Al", 0.8197, 0.4356, 0.549], ["O", 0.8529, 0.026, 0.948], ["O", 0.1361, 0.4261, 0.7386], ["O", 0.5345, 0.6378, 0.6512], ["O", 0.2208, 0.2241, 0.7247], ["Al", 0.5871, 0.6995, 0.6041], ["O", 0.9582, 0.5808, 0.5792], ["O", 0.7127, 0.7952, 0.6897], ["N", 0.1108, 0.4214, 0.5821], ["Al", 0.2669, 0.489, 0.8463], ["O", 0.2417, 0.6901, 0.928], ["O", 0.8944, 0.8293, 0.5704], ["O", 0.7353, 0.7492, 0.8954], ["Al", 0.0563, 0.3997, 0.8438], ["N", 0.3249, 0.6343, 0.8387], ["O", 0.1112, 0.5592, 0.5036], ["Al", 0.9845, 0.456, 0.6184], ["O", 0.8798, 0.8475, 0.4805], ["O", 0.2594, 0.0646, 0.5468], ["Al", 0.9112, 0.582, 0.8489], ["O", 0.5372, 0.5951, 0.5693], ["O", 0.9289, 0.4239, 0.8763], ["Al", 0.1066, 0.4321, 0.686], ["O", 0.8089, 0.3663, 0.7079], ["O", 0.4694, 0.6754, 0.752], ["Al", 0.3738, 0.1276, 0.5803], ["Al", 0.5754, 0.8516, 0.8022], ["Al", 0.7911, 0.9913, 0.7978], ["Al", 0.3641, 0.9951, 0.6817], ["O", 0.2908, 0.5605, 0.5453], ["O", 0.5909, 0.2462, 0.7229], ["Al", 0.4185, 0.3044, 0.8218], ["Al", 0.8443, 0.6771, 0.5701], ["O", 0.9598, 0.8674, 0.8905], ["O", 0.4377, 0.059, 0.6335], ["O", 0.7644, 0.5784, 0.8381], ["Al", 0.0662, 0.6963, 0.6396], ["O", 0.7329, 0.3251, 0.7892], ["Al", 0.741, 0.7297, 0.8381], ["O", 0.5521, 0.8527, 0.9412], ["O", 0.8605, 0.9815, 0.6536], ["O", 0.9331, 0.3861, 0.5156], ["Al", 0.4239, 0.7492, 0.652], ["Al", 0.5505, 0.9969, 0.9265], ["O", 0.6587, 0.0169, 0.8878], ["Al", 0.1045, 0.0613, 0.5522], ["Al", 0.6101, 0.5183, 0.6661], ["Al", 0.784, 0.7064, 0.6591], ["O", 0.2858, 0.2214, 0.61], ["O", 0.0013, 0.1308, 0.6977], ["N", 0.6295, 0.1024, 0.9614], ["Al", 0.9477, 0.1348, 0.8605], ["N", 0.6055, 0.1419, 0.502], ["O", 0.4368, 0.0842, 0.714], ["Al", 0.9009, 0.2528, 0.6821], ["O", 0.4968, 0.9537, 0.8285], ["O", 0.3925, 0.3576, 0.7657], ["O", 0.9942, 0.3565, 0.6625], ["Al", 0.2416, 0.4758, 0.5045], ["O", 0.9904, 0.5064, 0.8113], ["N", 0.3743, 0.844, 0.6898], ["Al", 0.5412, 0.1436, 0.6825], ["O", 0.3391, 0.4288, 0.4672], ["O", 0.537, 0.4714, 0.7111], ["O", 0.9217, 0.0069, 0.8264], ["O", 0.6671, 0.0127, 0.5933], ["Al", 0.2029, 0.1775, 0.8487], ["O", 0.2271, 0.2322, 0.901], ["O", 0.8041, 0.4405, 0.9423], ["Al", 0.1396, 0.0981, 0.7165], ["Al", 0.4743, 0.3377, 0.721], ["Al", 0.3359, 0.9258, 0.5392], ["Al", 0.6069, 0.7223, 0.922], ["Al", 0.2031, 0.9461, 0.7953], ["Al", 0.6192, 0.5611, 0.5249], ["Al", 0.5265, 0.9678, 0.606], ["Al", 0.396, 0.5588, 0.5842], ["O", 0.5616, 0.4268, 0.5091], ["Al", 0.3485, 0.7028, 0.8883], ["O", 0.9314, 0.6184, 0.9033], ["O", 0.2197, 0.82, 0.5248], ["O", 0.1281, 0.9171, 0.9498], ["O", 0.0709, 0.5531, 0.6544], ["Al", 0.9549, 0.888, 0.6229], ["O", 0.2383, 0.0307, 0.8423], ["Al", 0.9872, 0.9564, 0.9335]]}, "definitions": "The barrier for holes is the channel's valence edge less the insulator's, and that for electrons is the insulator's conduction edge less the channel's. By our own rule, the glass's valence edge passes over one filled level for every 20 anions, which in oxides usually puts it 0.2 to 0.7 eV under the highest, and with nitrogen can put it further. Its conduction edge passes over up to as many empty levels that are spread over fewer than ten atoms.", "run_times": ["r²SCAN and HSE06 on the channel's crystal in our DFT code (8 atoms): 28 s on 16 vCPUs (AMD EPYC).", "melt, quench and vibrations of the glass with PET-MAD, 6 runs (124 atoms): 1,336 to 3,092 s each on 4 vCPUs (AMD EPYC, Intel Xeon).", "r²SCAN relaxation of the glass in our DFT code, 6 runs (124 atoms): 96 to 401 s each on 16 vCPUs (AMD EPYC, Intel Xeon).", "levels of the glass in our DFT code, once with HSE06 and twice with dielectric-dependent PBE0, 6 runs (124 atoms): 102 to 258 s each on 16 vCPUs (AMD EPYC, Intel Xeon).", "melt and quench of the insulator on the channel with PET-MAD, 10 runs (274 atoms): 661 to 2,540 s each on 16 vCPUs (AMD EPYC, Intel Xeon).", "r²SCAN relaxation of the stack in our DFT code, 10 runs (274 atoms): 123 to 276 s each on 16 vCPUs (AMD EPYC, Intel Xeon)."]}